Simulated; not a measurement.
{"formula": "K3ReO2(CN)4", "space_group": "P-1", "property": "lattice thermal conductivity", "of": {"temperature_K": 300}, "method": {"name": "the phonons' Boltzmann equation with three-phonon, four-phonon and isotope scattering, and wave-like tunnelling between branches, on forces from r²SCAN", "program": "The DFT code, phono3py 4.13 and FourPhonon 1.3, with our own scripts for the force constants", "known_error": "In our tests near 300 K, some in PBEsol, crystals that were too anharmonic for this method or had imaginary modes came out at 0.3 to 4 times the measured value."}, "notes": ["An element's sites are numbered in the order in which the structure lists them.", "Wavevectors q are in the reciprocal axes of the conventional cell.", "The values leave out spin–orbit coupling.", "The remaining notes are on the crystal's structure and ground state.", "The gap in r²SCAN is typically 20 to 30% too narrow, by our tests."], "caution": "Some of these results are doubtful; see the notes after them.", "structure": {"cell": {"a": 6.315, "b": 6.968, "c": 7.45, "alpha": 107.87, "beta": 110.14, "gamma": 104.72}, "sites": [["K", "1a", 0, 0, 0], ["K", "2i", 0.4588, 0.6648, 0.3032], ["Re", "1g", 0, 0.5, 0.5], ["C", "2i", 0.1007, 0.4022, 0.7487], ["C", "2i", 0.3259, 0.7935, 0.6712], ["O", "2i", 0.1608, 0.3643, 0.3897], ["N", "2i", 0.1549, 0.3421, 0.8808], ["N", "2i", 0.4914, 0.0521, 0.2532]], "relaxed_in": "r²SCAN", "starting_structure": "a measured one from the Crystallography Open Database"}, "values": {"conductivity_W_per_m_K": null}, "ground_state": {"method": "r²SCAN", "program": "dft", "energy_above_hull_meV_per_atom": 126, "magnetic_order": "none"}, "notes_on_the_results": {"notes": ["The conductivity isn't settled, since the calculation gives its phonons a mean width of 25.7% of their frequencies, counting none as over 100%, which is too wide for the method, whose limit is 8%. That width may be the method's error, since the crystal has stiff bonds, with phonons up to 2189 cm⁻¹, and where such bonds swing, as in a molecular ion, this method can overstate four-phonon scattering. Without four-phonon scattering, whose calculated rates are unsure once they are so high, the mean width would be 4.7%. The fitted force constants give no imaginary phonon.", "The solution itself came to 0.86 W/(m K), as a mean over directions. That and the figures below may be far off, and count as no values. In our tests, crystals that were too anharmonic mostly came out at 0.4 to 0.9 times their measured conductivities, but CuI at 4 times. The force constants were fitted to the forces in 142 randomly displaced supercells, with Born charges found by perturbation theory with r²SCAN.", "By direction, the solution came to 0.65 W/(m K) along a, 0.91 along b and 0.94 along c, and its principal values are 0.45, 0.97 and 1.14. The lowest lies 37° from a.", "The heat capacity is 1.67 MJ/(m³ K). In displacements as large as classical thermal motion's, the cubic forces are 18% of the harmonic ones. The strongest bonds set that figure, which says little of a loosely held atom. Over all the modes, most of which carry little heat, the phonons' widths are on average 25.7% of their frequencies, and would be 4.7% without four-phonon scattering. Four-phonon collisions make 52% of the scattering of those that carry the heat.", "Half of the heat is carried by phonons below 28 cm⁻¹, and nine tenths below 91, in a spectrum that reaches 2189 and whose widest gap runs from 893 to 2156. Half is carried by free paths of over 6.5 nm, in modes that hold 0.63% of the heat capacity. Half is carried by phonons that are faster than 1.7 km/s, and half by those that live longer than 3.0 ps. These medians follow whichever modes still carry the heat, so more scattering can raise them. Those figures are of the mean over directions. In the worst one, half of the heat is carried by modes that hold 0.56% of the heat capacity, and the carriers' velocities have a median component that way of 1.2 km/s, and their lifetimes a median of 2.8 ps. In the best, those are 0.29%, 1.5 km/s and 4.1 ps.", "By frequency, in steps of 20 cm⁻¹ from zero, the shares of the heat are 27, 43, 13, 6, 3, 2, 1, 1, 0 and 0%, with 5% above 200. By branch, counted from the lowest at each wavevector, the first 6 carry 28, 25, 28, 4, 3 and 2%, and the other 36 together 11%.", "These are the 8 modes with the largest shares of the heat on this mesh of 567 wavevectors, each with its number of equivalent wavevectors, its frequency, speed and lifetime, and their joint share: branch 3 at q = (0, 1/9, 0), ×2, 20 cm⁻¹, 3.6 km/s, 10 ps, 3.8%; branch 1 at q = (0, 1/9, 0), ×2, 9 cm⁻¹, 1.6 km/s, 37 ps, 2.8%; branch 3 at q = (1/9, −1/9, 0), ×2, 21 cm⁻¹, 3.0 km/s, 8.3 ps, 2.3%; branch 3 at q = (0, 1/9, −1/7), ×2, 29 cm⁻¹, 3.6 km/s, 5.3 ps, 2.3%; branch 3 at q = (1/9, 0, 0), ×2, 25 cm⁻¹, 3.5 km/s, 5.7 ps, 2.1%; branch 3 at q = (1/9, 0, −1/7), ×2, 24 cm⁻¹, 3.2 km/s, 5.6 ps, 1.9%; branch 1 at q = (0, 1/9, −1/7), ×2, 13 cm⁻¹, 1.8 km/s, 18 ps, 1.9%; branch 3 at q = (0, 0, 1/7), ×2, 26 cm⁻¹, 3.3 km/s, 4.9 ps, 1.8%. The modes nearest Γ also stand for the longer waves that the mesh misses, so their shares, and those of the lowest frequencies, depend on the mesh. The four-phonon rates are sampled at random, so the lifetime and share of a mode that is scattered mostly that way can be far off.", "It would be 52% higher without four-phonon scattering, the same with one isotope of each element, and the same by relaxation times. Tunnelling between modes gives 64% of it, or 0.55 W/(m K), which is left out of the shares of the heat above. Our own correction for the longest sound waves, which phono3py's mesh samples poorly, gives 6% of the conductivity. In grains of 100 nm, whose walls scatter every phonon, it is 0.82 W/(m K), or 95% as much. That includes 0.55 W/(m K) of tunnelling, which was calculated again with the walls' scattering added to the modes' widths. Of the heat in those grains, tunnelling aside, half is carried below 30 cm⁻¹ and nine tenths below 101, and the lowest three branches carry 79%. With tunnelling, the conductivity within such a grain is 0.62 W/(m K) along a, 0.86 along b and 0.90 along c. Tunnelling isn't calculated again for the mean values without four-phonon scattering and with one isotope of each element, but is held at 0.55 W/(m K).", "By the fitted force constants, the lowest optical mode at Γ is 78 cm⁻¹, with 73% of its kinetic energy on K (60% on K1 and 13% on K2) and 14% on N (14% on N2); and the lowest mode of the waves that double the cell, at q = (1/2, 0, 1/2), is 33 cm⁻¹, with 54% of its kinetic energy on Re, 14% on N (12% on N1), 14% on K (14% on K2) and 11% on C. Under 40 cm⁻¹ the fit can be off by tens of cm⁻¹, and can hide a weak instability. A mode can be low because its atoms are heavy, so these shares needn't show which atom is held most loosely.", "At 300 K its phonons are strongly damped. Heat then also shifts their frequencies, which is left out, and can change the value by a third or more. The widths and the four-phonon share may be too high, and the conductivity too low, since the crystal has stiff bonds, with phonons up to 2189 cm⁻¹, and where such bonds swing, as in a molecular ion, this method can overstate four-phonon scattering.", "A separate calculation of its harmonic spectrum, by frozen waves, found no imaginary mode at its own wavevectors.", "The remaining notes are on the crystal's structure and ground state.", "Learned potentials relaxed some other structures of this formula and put them higher, and DFT didn't calculate them, so one may still be lower."]}, "run_times": {"this_property": ["Drawing of randomly displaced supercells: 1 s on 4 vCPUs (AMD EPYC).", "r²SCAN single point, 96 runs: from 10 s (42 atoms, 2 k-points) to 28 s (56 atoms, 4 k-points) on 4 vCPUs, summing to 29 min.", "r²SCAN single point, 50 runs: from 5 s (70 atoms, 4 k-points) to 40 s (42 atoms, 12 k-points) on 16 vCPUs, summing to 9.6 min.", "r²SCAN DFPT permittivity and Born charges with their ground state (14 atoms, 72 k-points, further k-points of its own for the field's response): 15 s on 16 vCPUs (Intel Xeon).", "phono3py and FourPhonon, phonon Boltzmann transport with three-phonon scattering and randomly sampled four-phonon processes, after a fit of force constants to given forces (14 atoms, 567 three-phonon q-points): 7.7 min on 16 vCPUs (Intel Xeon).", "Together these used 6.6 vCPU-hours."]}}